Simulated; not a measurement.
{"formula": "CaSnSiO5", "space_group": "C2/c", "property": "relaxed structure and ground state", "method": {"name": "revPBE", "program": "dft", "in_general": "The crystal is relaxed with density functional theory in a plane-wave PAW code, using revPBE, a GGA functional, with spin. DFT starts from a learned potential's guess (PET-MAD or PET-OMat) where that lies near the starting structure, and from the starting structure too where the guess goes far. A few collinear magnetic orders are tried wherever a moment survives, and the relaxation keeps the starting symmetry unless such an order lowers it. All this is at 0 K, for perfectly ordered crystals, without zero-point energy, spin–orbit coupling, a Hubbard U or long-range dispersion forces."}, "values": {"volume_Å3_per_atom": 13.0, "density_g_per_cm3": 4.26, "formation_energy_eV_per_atom": -2.326, "band_gap_eV": 3.15, "least_direct_gap_eV": 3.19, "magnetic_order": "none"}, "structure": {"cell": {"a": 6.879, "b": 9.023, "c": 7.33, "beta": 113.89}, "sites": [["Ca", "4e", 0, 0.336, 0.25], ["Sn", "4a", 0, 0, 0], ["Si", "4e", 0, 0.6802, 0.25], ["O", "4e", 0, 0.0874, 0.25], ["O", "8f", 0.1056, 0.215, 0.6266], ["O", "8f", 0.1754, 0.4357, 0.9077]], "relaxed_in": "revPBE", "starting_structure": "a measured one from the Crystallography Open Database", "before_relaxation": {"space_group": "C2/c", "cell": {"a": 6.668, "b": 8.89, "c": 7.152, "beta": 113.36}, "sites": [["Ca", "4e", 0, 0.3372, 0.25], ["Sn", "4a", 0, 0, 0], ["Si", "4e", 0, 0.6815, 0.25], ["O", "4e", 0, 0.087, 0.25], ["O", "8f", 0.112, 0.2116, 0.63], ["O", "8f", 0.176, 0.4321, 0.9147]]}}, "measured": ["Measured at an unlisted temperature: a = 6.668 Å, b = 8.890 Å, c = 7.152 Å and β = 113.36° (Rath et al., American Mineralogist 88, 293, 2003; COD 9002892). The relaxed volume is 6.9% larger. In the measured cell, the relaxed fractional coordinates put every atom within 0.06 Å of its measured place."], "notes_on_the_results": {"notes": ["Relaxed CaSnSiO₅: space group C2/c, 16 atoms in the primitive cell, 13.00 Å³ per atom, 4.26 g/cm³", "Neighbours: Ca has 7 O at 2.24 to 2.78 Å [2 more O at 3.32 Å]. Sn has 6 O (2 at 1.99, 2 at 2.13 and 2 at 2.15 Å) [SnO₆ octahedron, angles 85 to 95°]. Si has 4 O (2 at 1.66 and 2 at 1.67 Å) [SiO₄ tetrahedron, angles 102 to 112°]. O1 has 2 Sn at 1.99 Å (133° apart) and 1 Ca at 2.24 Å. O2 has 1 Si at 1.67 Å, 1 Sn at 2.15 Å (Si–O–Sn 127°) and 2 Ca at 2.53 and 2.78 Å. O3 has 1 Si at 1.66 Å, 1 Sn at 2.13 Å (Si–O–Sn 140°) and 1 Ca at 2.43 Å. The shortest Ca–Si distance is 3.11 Å, Sn–Si 3.42 Å, Ca–Sn 3.50 Å and Sn–Sn 3.67 Å.", "Formation energy: −2.326 eV per atom, from fcc Ca (space group Fm-3m), grey Sn (space group Fd-3m), Si (space group Fd-3m) and O₂ molecules.", "Magnetism: no moments survive from a start with parallel spins.", "Band gap (revPBE): 3.15 eV, indirect, from the zone-boundary point k = (0.5, 0.5, 0) to Γ. The least direct gap is 3.19 eV, at Γ. Here k is in the reciprocal axes of the conventional cell."]}, "run_times": {"this_calculation": ["revPBE single point, 2 runs (16 atoms): 7 s (48 k-points, spin-polarised) and 11 s (192 k-points) on 4 vCPUs (AMD EPYC).", "revPBE relaxation (16 atoms, 48 k-points, 7 steps): 9 s on 4 vCPUs (AMD EPYC).", "revPBE single point with band energies (16 atoms, 48 k-points, bands at 117 k-points): 10 s on 16 vCPUs (Intel Xeon).", "revPBE single point with band energies (16 atoms, 48 k-points, bands at 27 k-points): 7 s on 4 vCPUs (AMD EPYC).", "Together these used 4.9 vCPU-minutes."]}}